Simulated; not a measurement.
{"formula": "LiGdPdSn", "space_group": "F-43m", "property": "magnetic ordering temperature, exchange couplings and magnons", "method": {"name": "r²SCAN fit to collinear orders' energies, with a classical Monte Carlo", "program": "The DFT code and UppASD 6.0.2", "known_error": "Our tests had too few crystals with such spins to give its error."}, "notes": ["The couplings are from the energies of collinear orders, with the relaxed crystal held. 12 runs were made, in cells of up to 16 atoms. The k-meshes have 72 to 108 points.", "The magnons are from linear spin-wave theory without anisotropy.", "The Curie–Weiss temperature is much rougher than an ordering temperature, and can have the wrong sign where couplings compete.", "A coupling's neighbours are the number of such pairs that an atom of its first site has, on average.", "With the same couplings, quantum spins S would have mean-field and Curie–Weiss temperatures (S + 1)/S times as large as these classical ones.", "The model leaves out the spins' dipolar energy, which matters where they order at a few kelvin.", "The values leave out spin–orbit coupling.", "The remaining notes are on the crystal's structure and ground state.", "In an intermetallic compound, boride, carbide or silicide of a transition metal, the gap in r²SCAN can be too wide as well as too narrow.", "r²SCAN can choose the wrong magnetic order, or give one to a crystal that really has none."], "caution": "Some of these results are doubtful; see the notes after them.", "structure": {"cell": {"a": 6.755}, "sites": [["Li", "4a", 0, 0, 0], ["Gd", "4c", 0.25, 0.25, 0.25], ["Pd", "4b", 0.5, 0.5, 0.5], ["Sn", "4d", 0.75, 0.75, 0.75]], "relaxed_in": "r²SCAN", "starting_structure": "a calculated one from the Open Quantum Materials Database"}, "values": {"neel_temperature_K": 19, "mean_field_temperature_K": 32, "curie_weiss_temperature_K": -104, "model_keeps_the_order": true, "magnon_bandwidth_meV": 5.0, "fastest_magnon_speed_km_per_s": 3.0, "slowest_magnon_speed_km_per_s": 1.4, "mean_spins_with_what_they_induce_μB": {"Gd": 7.0}, "chief_couplings": [{"pair": "Gd–Gd", "distance_Å": 4.78, "neighbours": 12, "spins": "half opposed", "J_meV": -1.54}, {"pair": "Gd–Gd", "distance_Å": 6.75, "neighbours": 6, "spins": "opposed", "J_meV": -1.4}]}, "ground_state": {"method": "r²SCAN", "program": "dft", "energy_above_hull_meV_per_atom": 0, "magnetic_order": "antiferromagnetic"}, "notes_on_the_results": {"notes": ["They are fitted to E = −Σ J e·e over pairs of unit vectors, so a positive J favours parallel spins. There are 3 couplings, out to 8.3 Å, which take in those of longer bonds. Of the couplings, 1 is too small to tell from none, and taken as none. The fit misses the energies by 0.49 meV per spin, where those energies span 18 meV per spin. So large a misfit could hide weak couplings that matter, so the results are rough.", "All of one atom's couplings add up to: Gd +8.39 meV. In such a sum each counts as positive where it favours this order. In the model, parallel spins lie 18 meV per spin above this order, with the structure held.", "In the model this order is stable against every small turn, so no spiral, canting or other order lies lower.", "Couplings that oppose this order cancel 52% of those that favour it. The Monte Carlo's figure is sensitive to errors in that share."]}, "run_times": {"this_property": ["r²SCAN single point, 12 runs (spin-polarised): from 15 s (8 atoms, 108 k-points) to 61 s (16 atoms, 100 k-points) on 4 vCPUs (Intel Xeon), summing to 7.4 min.", "UppASD, classical Heisenberg Monte Carlo temperature scan with the model's ground state and spin waves (2 spins and 18 couplings per cell, supercells of some thousands of spins): 22 s on 16 vCPUs (AMD EPYC).", "Together these used 36 vCPU-minutes."]}}